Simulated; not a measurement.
{"formula": "Be2SnSiAs4", "space_group": "I-4", "property": "lattice thermal conductivity", "of": {"temperature_K": 600}, "method": {"name": "the phonons' Boltzmann equation with three-phonon, four-phonon and isotope scattering, and wave-like tunnelling between branches, on forces from r²SCAN", "program": "The DFT code, phono3py 4.13 and FourPhonon 1.3, with our own scripts for the force constants", "known_error": "In our test of r²SCAN near 300 K on 44 crystals that are bonded in three dimensions, it lay typically 13% above single crystals' measured values and 50% above polycrystals', and one in ten was off by a factor of 2."}, "notes": ["Sn and Si are ordered here on sites with like surroundings, over which a real sample may mix them at random. The conductivity is the ordered model's. Scattering by disorder is left out, so the disordered alloy's may be several times lower, above all where it mixes unlike masses.", "The conductivity is a mean over directions, for the perfect lattice as it is at 0 K, whether or not that survives to this temperature.", "The force constants were fitted to the forces in 178 randomly displaced supercells, with Born charges found by perturbation theory with r²SCAN.", "The strongest bonds set the cubic forces' share, which says little of a loosely held atom.", "The carriers' medians are weighted by the heat that each mode carries, and that of the free path needn't be the product of the other two. These medians follow whichever modes still carry the heat, so more scattering can raise them.", "Branches are counted from the lowest at each wavevector.", "The phonons' mesh has 1,210 wavevectors, and a listed mode's share of the heat is that of all its equivalent wavevectors together. The modes nearest Γ also stand for the longer waves that the mesh misses, so their shares, and those of the lowest frequencies, depend on the mesh.", "Tunnelling between branches is in the conductivity, and is left out of the shares of the heat and of the medians.", "The grains' walls are taken to scatter every phonon. The values by axis within one grain have the bulk crystal's tunnelling.", "Wavevectors q are in the reciprocal axes of the conventional cell.", "The values leave out spin–orbit coupling.", "The remaining notes are on the crystal's structure and ground state.", "With spin–orbit coupling a gap in r²SCAN is usually too narrow, so it needn't be nearer the real one than the gap without."], "structure": {"cell": {"a": 5.475, "c": 10.974}, "sites": [["Be", "2a", 0, 0, 0], ["Be", "2c", 0, 0.5, 0.25], ["Sn", "2b", 0, 0, 0.5], ["Si", "2d", 0, 0.5, 0.75], ["As", "8g", 0.2164, 0.23, 0.1322]], "relaxed_in": "r²SCAN", "starting_structure": "a calculated one from the Open Quantum Materials Database"}, "values": {"conductivity_W_per_m_K": 15, "conductivity_by_axis_W_per_m_K": {"a": 16, "b": 16, "c": 13}, "isotopically_pure_conductivity_W_per_m_K": 16, "conductivity_in_100_nm_grains_W_per_m_K": 6.7, "conductivity_by_axis_within_one_100_nm_grain_W_per_m_K": {"a": 7.2, "b": 7.2, "c": 5.7}, "frequency_below_which_heat_is_carried_in_100_nm_grains_cm-1": {"50%": 74, "90%": 154}, "percent_of_heat_by_the_lowest_three_branches_in_100_nm_grains": 63, "lattice_thermal_diffusivity_mm2_per_s": 7.9, "isochoric_heat_capacity_MJ_per_m3_K": 1.93, "heat_carriers": {"median_free_path_nm": 140, "median_speed_km_per_s": 2.7, "median_lifetime_ps": 49, "percent_of_heat_capacity_that_carries_half_the_heat": 0.99}, "frequency_below_which_heat_is_carried_cm-1": {"50%": 57, "90%": 130}, "percent_of_heat_by_frequency_cm-1": {"0 to 20": 1, "20 to 40": 29, "40 to 60": 25, "60 to 80": 23, "80 to 100": 5, "100 to 120": 5, "120 to 140": 5, "140 to 160": 3, "over 160": 4}, "percent_of_heat_by_branch": {"1": 34, "2": 23, "3": 24, "4": 3, "5": 3, "6": 2, "7 to 24": 11}, "modes_that_carry_the_most_heat": [{"branch": 1, "at": "q = (1/11, 0, 1/5)", "equivalent_wavevectors": 8, "frequency_cm-1": 23, "speed_km_per_s": 2.8, "lifetime_ps": 470, "percent_of_heat": 6.4}, {"branch": 3, "at": "q = (1/11, 0, 0)", "equivalent_wavevectors": 4, "frequency_cm-1": 29, "speed_km_per_s": 5.1, "lifetime_ps": 240, "percent_of_heat": 6.2}, {"branch": 1, "at": "q = (1/11, 1/11, 0)", "equivalent_wavevectors": 4, "frequency_cm-1": 22, "speed_km_per_s": 2.7, "lifetime_ps": 700, "percent_of_heat": 4.5}, {"branch": 3, "at": "q = (0, 0, 1/5)", "equivalent_wavevectors": 2, "frequency_cm-1": 31, "speed_km_per_s": 5.0, "lifetime_ps": 160, "percent_of_heat": 2.3}, {"branch": 3, "at": "q = (1/11, 1/11, 1/5)", "equivalent_wavevectors": 8, "frequency_cm-1": 56, "speed_km_per_s": 5.3, "lifetime_ps": 47, "percent_of_heat": 2.0}, {"branch": 2, "at": "q = (1/11, 0, 0)", "equivalent_wavevectors": 4, "frequency_cm-1": 20, "speed_km_per_s": 3.5, "lifetime_ps": 160, "percent_of_heat": 1.9}, {"branch": 3, "at": "q = (1/11, 0, 1/5)", "equivalent_wavevectors": 8, "frequency_cm-1": 45, "speed_km_per_s": 5.2, "lifetime_ps": 34, "percent_of_heat": 1.6}, {"branch": 1, "at": "q = (1/11, 0, 0)", "equivalent_wavevectors": 4, "frequency_cm-1": 20, "speed_km_per_s": 3.6, "lifetime_ps": 120, "percent_of_heat": 1.5}], "heat_capacity_weighted_anharmonic_linewidth_percent_of_frequency": 1.1, "cubic_forces_at_classical_thermal_displacements_percent_of_harmonic": 22, "four_phonon_percent_of_heat_carrying_phonons_scattering": 13, "tunnelling_percent_of_conductivity": 1}, "ground_state": {"method": "r²SCAN", "program": "dft", "energy_above_hull_meV_per_atom": 14, "magnetic_order": "none"}, "notes_on_the_results": {"notes": ["The conductivity would be 17% higher without four-phonon scattering, and 1% lower in the relaxation-time approximation.", "Our own correction for the longest sound waves, which phono3py's mesh samples poorly, gives 12% of the conductivity.", "By the fitted force constants, the lowest optical mode at Γ is 100 cm⁻¹, moving the atoms mostly perpendicular to c, with 60% of its kinetic energy on As and 31% on Sn; and the lowest mode of the waves that double the cell, at q = (1/2, 1/2, 0), is 69 cm⁻¹, moving the atoms mostly perpendicular to c, with 52% of its kinetic energy on Sn and 45% on As.", "A separate calculation of its harmonic spectrum, by frozen waves, found no imaginary mode at its own wavevectors.", "The remaining notes are on the crystal's structure and ground state.", "At its size, the gap in r²SCAN is typically 20 to 40% too narrow, by our tests, and can be under half the real one."]}, "run_times": {"this_property": ["Drawing of randomly displaced supercells: 1 s on 4 vCPUs (AMD EPYC).", "r²SCAN single point, 78 runs: from 7 s (40 atoms, 9 k-points) to 23 s (40 atoms, 24 k-points) on 16 vCPUs, summing to 16 min.", "r²SCAN single point, 104 runs: from 16 s (24 atoms, 9 k-points) to 33 s (32 atoms, 12 k-points) on 4 vCPUs (AMD EPYC), summing to 40 min.", "r²SCAN DFPT permittivity and Born charges with their ground state (8 atoms, 128 k-points, 432-point k-mesh for the density and further k-points of its own for the field's response): 50 s on 16 vCPUs (AMD EPYC).", "phono3py and FourPhonon, phonon Boltzmann transport with three-phonon scattering and randomly sampled four-phonon processes, after a fit of force constants to given forces (8 atoms, 1,210 three-phonon q-points): 4.0 min on 16 vCPUs (Intel Xeon).", "Together these used 8.1 vCPU-hours."]}}